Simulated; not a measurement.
{"formula": "Ba2Bi2O5", "space_group": "P2_1/c", "property": "a calculation that gave no result", "of": {"calculation": "a search for hops in a learned potential", "settings": {"ion": "O", "by": "interstitial"}}, "method": {"name": "a search for hops in a learned potential, for the crystal as relaxed in r²SCAN", "program": "UPET 0.3.1, and the DFT code"}, "notes": ["The remaining notes are on the crystal's structure and ground state.", "With spin–orbit coupling a gap in r²SCAN is usually too narrow, so it needn't be nearer the real one than the gap without."], "caution": "The crystal's structure or ground state is in some doubt; see the notes after the results.", "structure": {"cell": {"a": 7.415, "b": 7.545, "c": 6.166, "beta": 100.36}, "sites": [["Ba", "4e", 0.3662, 0.0758, 0.2245], ["Bi", "4e", 0.1295, 0.6199, 0.2298], ["O", "2a", 0, 0, 0], ["O", "4e", 0.3091, 0.7316, 0.961], ["O", "4e", 0.3139, 0.0875, 0.7569]], "relaxed_in": "r²SCAN", "starting_structure": "a calculated one from the Materials Project"}, "ground_state": {"method": "r²SCAN", "program": "dft", "energy_above_hull_meV_per_atom": 0, "magnetic_order": "none"}, "notes_on_the_results": {"notes": ["No barrier is given for interstitial O, since the search in the learned potential failed to reach the saddle of a hop that may decide the barrier, and a second search, in PET-OMat, gave no sound path either. So DFT had no sound path to calculate. The search ran in the learned potential PET-MAD, in a supercell of 72 atoms that repeats every 11.6 Å, with the crystal's lattice held. The interstitial and its saddles were then relaxed again in a cell of 288 atoms (17.5 Å), whose energies are given. The potential has no notion of charge. The interstitial can rest in several forms. Form A is at (0.08, 0.14, 0.48), with 1 Bi at 2.00 Å, 1 more Bi at 2.47 Å and 2 Ba at 2.79 to 3.02 Å. Form B, which is 0.36 eV higher, is at (0.04, 0.44, 0.43), with 1 O at 1.47 Å. Form C, which is 0.69 eV higher, is at (0.19, 0.35, 0.08), with 1 O at 1.50 Å. Form D, which is 0.67 eV higher, is at (0.06, 0.92, 0.21), with 1 O at 1.47 Å. Energies are counted from the interstitial's lowest form. The interstitial's lowest hops are one from form A to form C, of 0.93 Å, with its saddle at 0.97 eV; one from form A to form D, in which 2 atoms move together, by 3.09 and 1.42 Å, at 1.30 eV in the smaller cell; one from form A to form D, of 2.40 Å, at 1.60 eV in the smaller cell. A saddle that is given only for the smaller cell couldn't be followed into the larger. Of 40 candidate hops, 3 were followed to a saddle. As the potential relaxes them, without DFT, the hops that it followed to a saddle cross the crystal along c at 1.60 eV, which is at best an upper limit. That figure doesn't count as a value. Halfway along, and roughly relaxed by the potential in the smaller cell, 2 hops whose saddles weren't reached lie at 0.29 eV (though its saddle is probably over 0.38) and 0.69 eV. The search broke down there, so that is no result. Their bands had their highest images at 33.13 eV and 11.82 eV when given up, which is no result either. The search was then repeated with PET-OMat as the potential. As the potential relaxes them, without DFT, the hops that it followed to a saddle cross the crystal in the bc plane at 0.77 eV, which is at best an upper limit. That figure doesn't count as a value. Halfway along, and roughly relaxed by the potential in the smaller cell, one hop whose saddle wasn't reached lies at 0.84 eV. The search broke down there, so that is no result. Its band had its highest image at 1.26 eV when given up, which is no result either. Every barrier, place, length and energy here, but the perfect crystal's, comes from structures that the learned potential relaxed and DFT didn't. Fixed settings of the search for hops, unless a run says otherwise: BFGS relaxes the defect's forms to 0.015 eV/Å or for 150 steps, whichever comes first. A band starts with 5 to 9 images between its ends, and has springs of 1 eV/Å² and the improved tangent. FIRE moves it to 0.3 eV/Å or for 25 steps, and then, with its top image climbing and looser limits for the others, to 0.04 eV/Å or for 80 steps. A band that passes a resting place is split there. A top image that hasn't settled is then moved on its own, by BFGS. A hop is given up if its ends relax to other places, if over 0.12 eV/Å is left on its top image, or if an atom jumps over 2.2 Å between images. In a larger cell BFGS relaxes each form and saddle to 0.01 eV/Å or for 110 steps, with a saddle kept from moving along its band. Any band still running 120 minutes into the search is stopped, and so is any relaxation at 180 minutes. Within one search, any second potential only recalculates the energies, with no atom moved, and its figures aren't given here.", "The remaining notes are on the crystal's structure and ground state.", "Learned potentials relaxed some other structures of this formula and put them higher, and DFT didn't calculate them, so one may still be lower.", "Without spin–orbit coupling, a wide gap in r²SCAN of an oxide of Bi is typically within about 10% of the measured edge of absorption."]}, "run_times": {"this_calculation": ["The learned potential PET-MAD, relaxations and nudged elastic bands for an interstitial's hops (73 atoms, at least 3 paths, minima and saddles relaxed again with 289 atoms): 96 min on 16 vCPUs (AMD EPYC).", "The learned potential PET-OMat, relaxations and nudged elastic bands for an interstitial's hops (73 atoms, at least 13 paths, minima and saddles relaxed again with 289 atoms): 64 min on 16 vCPUs (Intel Xeon).", "Together these used 43 vCPU-hours."]}}